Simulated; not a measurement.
{"formula": "CsN3S2O4", "space_group": "P2_1/c", "property": "effective masses", "method": {"name": "r²SCAN without spin–orbit coupling or phonons, as the bare bands' conductivity masses, averaged over each edge's carriers at 300 K", "program": "The DFT code and BoltzTraP2 26.3.1"}, "notes": ["A carrier's mass is the harmonic mean over directions.", "The distance to the next band is the least at one k-point, among the states within 0.1 eV of the edge.", "A density-of-states mass gives the effective density of states at 300 K, and can lie under the conductivity mass where a band isn't parabolic.", "Values are capped at 50 mₑ. A heavier mass is only rough, and the interpolation's noise can make it far too light.", "Coordinates of k are in the reciprocal axes of the conventional cell.", "The remaining notes are on the crystal's structure and ground state.", "r²SCAN makes azides too stable beside N₂. So an azide can seem stable though the real one would release energy by giving off N₂.", "The gap in r²SCAN is typically 20 to 30% too narrow, by our tests."], "caution": "Some of these results are doubtful; see the notes after them.", "structure": {"cell": {"a": 9.128, "b": 10.517, "c": 8.181, "beta": 109.49}, "sites": [["Cs", "4e", 0.2015, 0.0819, 0.3999], ["N", "4e", 0.0495, 0.7166, 0.9218], ["N", "4e", 0.1407, 0.7216, 0.5203], ["N", "4e", 0.2371, 0.6545, 0.6191], ["S", "4e", 0.2802, 0.0037, 0.9373], ["S", "4e", 0.4561, 0.7286, 0.2338], ["O", "4e", 0.1678, 0.5411, 0.2752], ["O", "4e", 0.228, 0.1109, 0.0165], ["O", "4e", 0.4356, 0.6363, 0.0946], ["O", "4e", 0.432, 0.1713, 0.7616]], "relaxed_in": "r²SCAN", "starting_structure": "a measured one from the Crystallography Open Database"}, "values": {"electron_mass_mₑ": 30, "electron_masses_by_direction_mₑ": {"along b": 20, "at 14° from c": 30, "at 14° from the normal to the bc plane": "over 50"}, "electron_density_of_states_mass_mₑ": 17, "effective_density_of_conduction_states_at_300_K_per_cm3": 1.8e+21, "conduction_bottom_at": "zone-boundary point k = (0, 0.5, 0.5)", "distance_to_the_next_conduction_band_eV": 0.0, "hole_mass_mₑ": 11, "hole_masses_by_direction_mₑ": {"at 10° from c": 5.5, "at 10° from the normal to the bc plane": 13, "along b": "over 50"}, "hole_density_of_states_mass_mₑ": 8.6, "effective_density_of_valence_states_at_300_K_per_cm3": 6.4e+20, "valence_top_at": "zone-boundary point k = (0.5, 0, 0)", "distance_to_the_next_valence_band_eV": 0.0}, "ground_state": {"method": "r²SCAN", "program": "dft", "energy_above_hull_meV_per_atom": 306, "magnetic_order": "none"}, "notes_on_the_results": {"notes": ["Electrons, whose edge lies at the zone-boundary point k = (0, 0.5, 0.5): 20.2 mₑ along b, 30.3 at 14° from c and 63 at 14° from the normal to the bc plane, with a harmonic mean of 30.5. Their density-of-states mass, with all bands and valleys, is 17.1 mₑ. Two bands meet at the edge, to within 5 meV.", "Holes, whose edge lies at the zone-boundary point k = (0.5, 0, 0): 5.47 mₑ at 10° from c, 13.0 at 10° from the normal to the bc plane and 62 along b, with a harmonic mean of 10.9. Their density-of-states mass, with all bands and valleys, is 8.62 mₑ. At the edge's own wavevector, the next band lies 0.04 eV lower. Among the states within 0.1 eV of the edge, that vertical distance falls to zero."], "on_the_method": {"known_error": "We have no test on bands as narrow as its electrons' and holes', whose masses depend strongly on the functional, and whose real carriers often hop as small polarons."}}, "run_times": {"this_property": ["r²SCAN single point with band energies, 6 runs (40 atoms, 16 k-points): from 10 s (bands at 1 k-point) to 77 s (bands at 320 k-points) on 16 vCPUs (AMD EPYC), summing to 3.8 min.", "BoltzTraP2, band interpolation and Boltzmann transport (40 atoms, 16 bands, 210 irreducible k-points): 5 s on 4 vCPUs (AMD EPYC).", "Together these used 61 vCPU-minutes."]}}